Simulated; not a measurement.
{"formula": "Y2ZnSn", "space_group": "P2_1/m", "property": "orbital make-up of the electronic states", "method": {"name": "r²SCAN, with Löwdin's projections of the states", "program": "our DFT code", "known_error": "In our tests on 61 crystals, our DFT code and VASP agreed within 0.05 eV on a centre and 1 point on a share nine times in ten, but another choice of orbitals often changes a share by 10 to 60% of itself, and typically moves a centre by 0.1 eV, or by 0.3 for an early metal's d and 0.7 for a metal's p."}, "notes": ["Our DFT code projects the states on free atoms' orbitals, made orthogonal by Löwdin's method, and our own script averages over energy, so counts and shares are approximate.", "A shell's centre is the mean energy of the middle 80% of its filled states, over all its element's atoms, and its marks are the means around their 10% and 90% points. Its count includes its share of the bonds, so a formally empty shell has one too.", "In our tests against measurement (in arXiv:1505.05245 and arXiv:2007.11150), r²SCAN put the d states of Zn and Cd 1.6 to 3.2 eV too high.", "Energies are from the Fermi level, and states are counted down to −17 eV. A shell may have gaps between its marks, so its centre is a mean and needn't be a level. Weight in a distant band can pull a mark far out, and the centre too.", "Densities of states are of both spins, and are converged to about 5%, except beside narrow peaks and in dips. Those at the Fermi level are averaged over about 0.1 eV, so beside a steep edge they take in its tail.", "The rest of the states lies in shells that aren't named, such as most elements' outer s, or in no orbital, as between the atoms. Most metals' empty p shells aren't projected on, so their neighbours' counts and shares take in part of that weight.", "The d shell of Y is wide enough to take in part of the neighbours' states, so its weight in the filled states and at the Fermi level can be too high.", "These states are calculated without spin–orbit coupling, which would split Sn 5p."], "caution": "The crystal's structure or ground state is in some doubt; see the notes after the results.", "values": {"filled_shells": {"Y 4d": {"electrons_per_atom": 2.1, "centre_eV": -1.52, "lower_mark_eV": -5.4, "upper_mark_eV": -0.2}, "Zn 3d": {"electrons_per_atom": 9.9, "centre_eV": -7.11, "lower_mark_eV": -7.2, "upper_mark_eV": -6.9}, "Sn 5s": {"electrons_per_atom": 1.4, "centre_eV": -7.56, "lower_mark_eV": -8.6, "upper_mark_eV": -4.0}, "Sn 5p": {"electrons_per_atom": 3.5, "centre_eV": -2.15, "lower_mark_eV": -4.6, "upper_mark_eV": -0.8}}, "states_at_the_fermi_level_per_eV_per_atom": 0.67, "mean_states_per_eV_per_atom_in_ranges_from_the_fermi_level": {"−1.5 to 0 eV": 0.73, "−0.3 to 0 eV": 0.85, "0 to 0.3 eV": 0.64, "0 to 1.5 eV": 0.6}, "shares_at_the_fermi_level_percent": {"Y 4d": 77, "Sn 5p": 6, "the rest": 16}, "states_at_the_fermi_level_per_eV_per_atom_of_its_element": {"Y 4d": 1.04, "Zn 3d": 0.012, "Sn 5s": 0.011, "Sn 5p": 0.17}}, "structure": {"cell": {"a": 6.01, "b": 4.24, "c": 8.574, "beta": 109.29}, "sites": [["Y", "2e", 0.2003, 0.25, 0.4233], ["Y", "2e", 0.7253, 0.25, 0.9356], ["Zn", "2e", 0.1333, 0.25, 0.7892], ["Sn", "2e", 0.6316, 0.25, 0.2876]], "relaxed_in": "r²SCAN", "starting_structure": "a calculated one from the Alexandria database"}, "ground_state": {"method": "r²SCAN", "program": "our DFT code", "energy_above_hull_meV_per_atom": 66, "magnetic_order": "ferromagnetic", "kind_of_order_is_decided_in_this_method": false}, "notes_on_the_results": {"notes": ["Within 1.5 eV of the Fermi level the density of states, per eV and atom and averaged over about 0.1 eV, is highest (1.02) at −0.30 eV. It stays above half of that from −0.53 to +1.28 eV. Within 1.5 eV of the Fermi level it is lowest (0.44) at the upper end of that range.", "The remaining notes are on the crystal's structure and ground state.", "The magnetic order is undecided, since a rougher run with opposed spins, which are slight within the atomic spheres, ended near or below parallel spins and wasn't followed up. DFT often gives a metal weak moments that the real one lacks, so this one's may not be real."]}, "run_times": {"this_property": ["Our DFT code, r²SCAN single point with density of states (8 atoms, 270 k-points, 1,536-point k-mesh for the density of states, spin-polarised): 83 s on 16 vCPUs (AMD EPYC)."]}}